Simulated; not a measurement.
{"formula": "CaMgRh", "space_group": "Imma", "property": "optical response and colour of a metal", "method": {"name": "r²SCAN", "program": "dft", "known_error": "In our tests on 21 metals, its reflectance near 633 nm missed the measured one by 4 percentage points in the median, but by 19 to 28 in copper, TiN and AuAl₂, and in an earlier test by 38 in VN."}, "notes": ["The spectrum is that of independent particles, without local fields or spin–orbit coupling. The free electrons' damping isn't calculated, but taken as 0.1 eV. The transitions between bands are smeared by 0.1 eV, and their lifetimes, which would smooth peaks and dips, are left out.", "A reflectance is a flat surface's at normal incidence, and the colour is that of its mirror reflection in daylight. They and ε are means over polarisations. The film is free-standing and has that mean ε, and the sunlight is AM1.5G. The sphere is far smaller than the wavelength, and a value for a range is a mean over photon energy. The dip is the lowest clear local minimum from 390 to 750 nm, and its place is only rough.", "The lowest plasmon is taken as the first energy at which ε₁ rises through zero with an ε₂ under 2, or under 5 if that zero is sharp. The strongest peak of energy loss can lie far higher."], "values": {"unscreened_plasma_energy_of_free_electrons_eV": 4.27, "least_unscreened_plasma_energy_over_polarisations_eV": 3.63, "polarisation_of_plasmon_and_onset": "along a", "lowest_plasmon_eV": 7.95, "interband_onset_eV": null, "reflectance_percent": {"450 nm": 50, "550 nm": 52, "633 nm": 54, "650 nm": 54}, "permittivity_at_633_nm": {"ε1": -3.9, "ε2": 14}, "dip_in_reflectance": {"wavelength_nm": 390, "reflectance_percent": 45}, "interband_ε2": {"0.5 eV": 54, "0.75 eV": 27, "1 eV": 18, "1.25 eV": 20, "1.5 eV": 24, "2 eV": 14, "3 eV": 8.4, "5 eV": 4.0}, "plasmonic_quality_−ε1/ε2_at_633_nm": 0.27, "colour_CIELAB": {"L*": 78, "a*": 0, "b*": 2, "C*": 3}, "sunlight_absorbed_by_an_opaque_piece_percent": 42, "daylight_through_a_10_nm_film_percent": 33, "width_of_hyperbolic_range_eV": 0.0, "absorption_of_a_small_sphere_in_water_um2_per_um3": {"400 to 700 nm": 24, "700 to 1350 nm": 7.0}, "mean_interband_ε2_from_800_to_2500_nm": 26}, "structure": {"cell": {"a": 5.934, "b": 5.937, "c": 7.049}, "sites": [["Ca", "4e", 0, 0.25, 0.6589], ["Mg", "4c", 0.25, 0.25, 0.25], ["Rh", "4a", 0, 0, 0]], "relaxed_in": "r²SCAN", "starting_structure": "a calculated one from the Alexandria database"}, "ground_state": {"method": "r²SCAN", "program": "dft", "energy_above_hull_meV_per_atom": 55, "magnetic_order": "none"}, "notes_on_the_results": {"notes": ["The free electrons' plasma energy is 4.27 eV (4.6 along a, 3.6 along b and 4.5 along c). The plasmon is given for light polarised along a, where the crystal conducts best. That polarisation's ε₁ first rises through zero at 1.26 eV, but with an ε₂ of 17 that is too damped to count as a plasmon. The lowest zero that is sharp, or has little loss, is the plasmon at 7.95 eV. By axis, the lowest plasmons are: 7.95 eV (a zero at 1.26 eV is too damped) along a, 7.78 eV (a zero at 6.95 eV is too damped) along b and none under 8 eV (a zero at 1.13 eV is too damped) along c.", "Up to 8 eV, the mean ε₂ of the transitions between bands has a local peak of 24 at 1.4 eV. For light polarised along a, the ε₂ of the transitions between bands is already over 1 at 0.3 eV, the lowest energy that is looked at, so no onset is given. A clear window, in which it stays under 1 just above the plasmon, is looked for only where the plasmon lies under 5 eV.", "At 633 nm, depending on the polarisation, it reflects 55% along a, 50% along b and 58% along c, a contrast of 8 points.", "The absorption of a small sphere of it in water has no strong, clear peak between 0.5 and 5 eV, but rises to 109 μm² per μm³ by 5 eV. The sphere's plasmon needs ε₁ near −3.5 and a small ε₂.", "From 1.14 eV to 1.44 eV, ε₁ is negative for one polarisation and positive for another, and that is the widest of several such stretches. But to count as hyperbolic it has to be larger in size than ε₂ in both, and no such range is 0.05 eV wide. Within that stretch it comes nearest at 1.28 eV, where ε is 0.38 + 18i along a, −7.7 + 25i along b and 5.6 + 23i along c.", "The remaining notes are on the crystal's structure and ground state.", "Another structure of this formula, one from OQMD in space group Pnma, lies 47 meV per atom below the crystal."]}, "run_times": {"this_property": ["r²SCAN single point with independent-particle optics (6 atoms, 8×8×8 k-mesh, 94 bands, k·p interpolation between the k-points): 52 s on 4 vCPUs (Intel Xeon)."]}}